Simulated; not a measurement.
{"formula": "PrAs", "space_group": "P4/mmm", "property": "relaxed structure and formation energy", "method": {"name": "r²SCAN+rVV10", "program": "our DFT code"}, "notes": ["A learned potential took the relaxation's first steps, and DFT finished it. No distortion of lower symmetry was looked for, except any that an order of spins or orbitals brings, so the crystal may be unstable against one.", "The hull is built from a list of measured and predicted phases of these elements, in the same method. Most of those were relaxed by a learned potential and then loosely by DFT, which in a few left the potential's cell as it was.", "The states at the Fermi level are averaged over about 0.1 eV.", "The formation energy is relative to double hcp Pr and grey As.", "A real form can lie above another if it is made at high pressure or temperature. DFT can also misrank two forms, as r²SCAN puts rutile above anatase, and hcp Co above bcc.", "Pr is calculated as trivalent, with its 4f electrons held in the core, so their moment and levels are left out. Its PAW file is pslibrary's, regenerated with an added f projector that was set by agreement with VASP.", "Holding 4f in the core leaves false steps in formation energy from one lanthanide to the next. The energy above the hull mostly cancels these steps. A frozen 4f shell overstates the lanthanides' contraction."], "structure": {"cell": {"a": 3.871, "c": 3.299}, "sites": [["Pr", "1a", 0, 0, 0], ["As", "1d", 0.5, 0.5, 0.5]], "relaxed_in": "r²SCAN+rVV10", "before_relaxation": {"source": "a calculated one from the Materials Project", "space_group": "P4/mmm", "cell": {"a": 3.925, "c": 3.281}, "sites": [["Pr", "1a", 0, 0, 0], ["As", "1d", 0.5, 0.5, 0.5]]}}, "values": {"formation_energy_eV_per_atom": -1.292, "energy_above_hull_meV_per_atom": 484, "band_gap_eV": 0.0, "states_at_fermi_level_per_eV_per_atom": 0.27, "unenhanced_sommerfeld_coefficient_mJ_per_K2_per_mol_of_atoms": 0.63, "density_g_per_cm3": 7.25, "volume_Å3_per_atom": 24.72, "magnetic_order_without_4f_moments": "none", "dimensions_of_bonding": 3, "is_polar": false, "nearest_neighbours_Å": {"Pr–As": 3.2}, "neighbours": {"Pr": "8 As at 3.20 Å and 6 Pr (2 at 3.30 and 4 at 3.87 Å) [PrAs₈ cube]", "As": "8 Pr at 3.20 Å"}, "lowest_mixture_of_other_formulas": [{"formula": "Pr6As5", "space_group": "C2/m", "share_of_atoms": 0.786, "formation_energy_eV_per_atom": -1.595, "structure_is_from": "Alexandria"}, {"formula": "PrAs2", "space_group": "P2_1/c", "share_of_atoms": 0.214, "formation_energy_eV_per_atom": -1.186, "structure_is_from": "the Materials Project"}], "energy_above_that_mixture_meV_per_atom": 216}, "measured": ["Measured on PrAs (NaCl type, Fm-3m): density 6.606 g/cm³.", "Measured on PrAs (NaCl structure, Fm-3m): formation enthalpy -73.4 kcal/mol.", "Measured on PrAs (NaCl structure, Fm-3m): formation enthalpy -73.4 kcal/mol, or -1.59 eV/atom.", "Measured on PrAs (Fm-3m): volume 26.96 Å³/atom (diffraction)."], "notes_on_the_results": {"notes": ["Through its 8 As, Pr shares faces with 6 Pr, edges with 12 Pr, and corners with 8 Pr.", "The crystal lies 484 meV per atom above another structure of this formula, a measured one (COD 9008698) in space group Fm-3m. That structure has a formation energy of −1.776 eV per atom and 27.9 Å³ per atom, and is listed with 2 atoms in its primitive cell. On its own mesh of k-points, that structure's gap is zero in r²SCAN+rVV10.", "The relaxed crystal is itself among the listed phases, one from the Materials Project, and the Materials Project or the COD lists a sample in its space group.", "No lower state came from starting with parallel spins.", "Its electrons could fill whole bands, but these overlap the next by at least 1.10 eV."], "on_the_method": {"known_error": "On compounds with a large volume per atom in our tests, it missed measured formation enthalpies by 0.06 eV per atom and volumes by 1.7% on average. Its competing phases and elements may have used any of our builds. Put on one zero, their energies agreed within 0.13 meV per atom in nine of ten, but about one magnetic run in fifty ended in another state."}}, "run_times": {"relaxation_and_ground_state": ["Our DFT code, r²SCAN+rVV10 single point, 4 runs (2 atoms): from 7 s (180 k-points, spin-polarised) to 10 s (1,134 k-points, spin-polarised, light settings) on 4 vCPUs (Intel Xeon), summing to 31 s.", "Our DFT code, r²SCAN+rVV10 relaxation (2 atoms, 1,782 k-points, 4 steps): 10 s on 4 vCPUs (Intel Xeon).", "Our DFT code, r²SCAN+rVV10 relaxation (2 atoms, 4,032 k-points, 5 steps): 11 s on 16 vCPUs (Intel Xeon).", "Our DFT code, r²SCAN+rVV10 single point with band energies (2 atoms, 800 k-points, bands at 382 k-points): 9 s on 4 vCPUs (Intel Xeon).", "Together these used 6.3 vCPU-minutes."]}}